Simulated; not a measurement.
{"formula": "ScRhGa2", "space_group": "Cmcm", "property": "surface energy and work function", "of": {"face": "(0 2 1)", "termination": "Sc, with Ga at 0.77 Å beneath it as cut"}, "method": {"name": "r²SCAN on a slab", "program": "dft", "known_error": "In our r²SCAN tests, work functions were 0.2 eV too low on average and up to 0.7 (37 faces of 16 crystals), and five elements' mean surface energies within 21% of measurement; compounds' are untested."}, "notes": ["The surface stress is rough: in our test on one face of a metal, it went from 0.8 to 1.9 N/m with the mesh and the thickness.", "The cut breaks 23.5 Sc–Ga (2.92 to 3.05 Å), 11.7 Sc–Rh (2.96 to 2.97 Å), 5.9 Rh–Ga (2.53 Å), 2.9 Ga–Ga (2.64 Å) and 2.9 Sc–Sc (3.61 Å) bonds per nm², for the two new faces together.", "The slab is bare and stoichiometric. A learned potential (PET-OMat) chose its cut and starting positions, from which r²SCAN relaxed it. A reconstruction may have been missed, and no other thickness was tried."], "structure": {"cell": {"a": 4.209, "b": 9.634, "c": 6.514}, "sites": [["Sc", "4c", 0, 0.0809, 0.25], ["Rh", "4c", 0, 0.7978, 0.25], ["Ga", "8f", 0, 0.3676, 0.0511]], "relaxed_in": "r²SCAN", "starting_structure": "a calculated one from the Open Quantum Materials Database", "slab": {"atoms": 24, "thickness_A": 11.6, "surface_cell": {"a": 4.21, "b": 8.37, "gamma": 75.5}}}, "values": {"surface_energy_J_per_m2": 1.5, "work_function_eV": 3.83, "tensile_surface_stress_averaged_over_directions_N_per_m": 0.7, "outer_atoms_move_out_from_slab_middle_A": {"Sc": -0.35}}, "ground_state": {"method": "r²SCAN", "program": "dft", "energy_above_hull_meV_per_atom": 24, "magnetic_order": "none"}, "notes_on_the_results": {"notes": ["The remaining notes are on the crystal's structure and ground state.", "The crystal's relaxation began in space group P2_1/m with 8 atoms in the primitive cell, and ended within 0.03 Å of the higher symmetry of space group Cmcm."]}, "run_times": {"this_property": ["The learned potential PET-OMat, first guess at the structure, which DFT may not use (8 atoms): 8 s on 4 vCPUs (AMD EPYC).", "The learned potential PET-OMat, screening and relaxations of candidate slabs, 3 runs (at most 112 atoms): from 27 s (1 face) to 2.8 min (13 faces) on 16 vCPUs (Intel Xeon), summing to 4.4 min.", "r²SCAN relaxation in a fixed cell, 3 runs (cell with vacuum): from 26 s (16 atoms, 63 k-points, 4 steps) to 39 s (24 atoms, 45 k-points, 5 steps) on 16 vCPUs, summing to 95 s.", "r²SCAN single point, 6 runs: from 9 s (8 atoms, 1,430 k-points) to 30 s (24 atoms, 91 k-points, cell with vacuum) on 16 vCPUs (AMD EPYC), summing to 1.8 min.", "Together these used 2.1 vCPU-hours.", "These runs were for 3 cuts of its faces together."]}}